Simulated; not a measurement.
{"formula": "BaTeO3", "space_group": "P2_1/c", "property": "large polarons", "method": {"name": "r²SCAN, by Fröhlich's model and Feynman's solution of it, from the band masses, the Born charges and the vibrations at Γ", "program": "dft", "known_error": "In our tests on six simple semiconductors and halides, the electrons' coupling lay within 20% of the value that follows from measurements in five (listed by Devreese, arXiv:cond-mat/0004497) and was half of it in CuCl (whose measured phonon we took from memory), and holes, edges of d or f bands and compounds of Pb, Bi or Po weren't tested."}, "notes": ["Spin–orbit coupling is left out. Where an edge is made of the levels of Te, other than s levels, it can change that carrier's mass severalfold, and the other values change with the mass.", "Masses are in electron masses, at the polar phonons' energy from each band edge, and α is the Fröhlich coupling. The model leaves out short-range forces, which can trap a carrier whatever its α.", "Here k is in the reciprocal vectors of the cell that is given.", "The remaining notes are on the crystal's structure and ground state.", "The gap in r²SCAN is typically 20 to 30% too narrow, by our tests."], "caution": "Some of these results are doubtful; see the notes after them.", "values": {"electron_frohlich_coupling": null, "electron_polaron_binding_meV": null, "electron_polaron_mass_m_e": null, "hole_frohlich_coupling": null, "hole_polaron_binding_meV": null, "hole_polaron_mass_m_e": null, "mean_longitudinal_polar_phonon_meV": 37}, "structure": {"cell": {"a": 7.158, "b": 7.575, "c": 9.009, "beta": 126.49}, "sites": [["Ba", "4e", 0.1416, 0.1344, 0.3697], ["Te", "4e", 0.367, 0.6689, 0.6061], ["O", "4e", 0.1021, 0.6863, 0.9868], ["O", "4e", 0.228, 0.0228, 0.9471], ["O", "4e", 0.3859, 0.5958, 0.8125]], "relaxed_in": "r²SCAN", "starting_structure": "a calculated one from the Alexandria database"}, "ground_state": {"method": "r²SCAN", "program": "dft", "energy_above_hull_meV_per_atom": 7, "magnetic_order": "none"}, "notes_on_the_results": {"notes": ["ε∞ is 3.38 and ε₀ is 9.43, and 1/ε∞ − 1/ε₀, as a mean over directions, is 0.190. The longitudinal polar modes that screen most lie between 16 and 96 meV. One mean stands for them only roughly.", "Electrons, at Γ: the conductivity mass is 1.9, and α uses ⟨√m⟩² = 2.2. Summed over the polar modes, α is 5.67, and with a mean phonon of 37 meV the length √(ħ/2mω) is 6.9 Å. The polaron is bound by 230 meV, and its mass is 26. With the band's anisotropy, the coupling is taken to add to the polaron's mass as α = 6.96 would in a round band. By direction and band, the masses run from about 1.1 to 7.9 or more, so one mass stands for them only roughly. The polaron's binding and mass are unsure, since so strongly coupled a carrier may well trap itself and hop, which a large polaron's model doesn't describe. None of these numbers for the electrons counts as a value, since in r²SCAN another valley at the zone-boundary point k = (0.5, 0, 0), or a flat stretch of the band, lies within 0.05 eV of their edge, and the model leaves that out.", "Holes, at the zone-boundary point k = (0.5, 0.5, −0.5): the conductivity mass is 7.3, and α uses ⟨√m⟩² = 11, over 2 bands. Summed over the polar modes, α is 12.49, and with a mean phonon of 37 meV the length √(ħ/2mω) is 3.0 Å. The polaron is bound by 728 meV, and its mass is 23000. With the band's anisotropy, the coupling is taken to add to the polaron's mass as α = 20.49 would in a round band. The bands' mixing, which is left out, would make the polaron heavier. By direction and band, the masses run from about 2.6 to 150 or more, so one mass stands for them only roughly. The polaron's binding and mass are unsure, since so strongly coupled a carrier may well trap itself and hop, which a large polaron's model doesn't describe. None of these numbers for the holes counts as a value, since in r²SCAN another valley at a point near k = (0.44, 0, 0.11), or a flat stretch of the band, lies within 0.05 eV of their edge, and the model leaves that out.", "The remaining notes are on the crystal's structure and ground state.", "The crystal lies 7 meV per atom above another structure of this formula, a measured one (COD 1524714) in space group P2_1/m."]}, "run_times": {"this_property": ["r²SCAN DFPT Γ-point phonons, permittivity and Born charges with their ground state (20 atoms, 24 k-points, further k-points of its own for the field's response): 52 s on 16 vCPUs (Intel Xeon).", "r²SCAN single point with band energies, 2 runs (20 atoms, 24 k-points, bands at 105 k-points): 27 to 50 s each on 16 vCPUs.", "r²SCAN single point with band energies, 4 runs (20 atoms, 24 k-points): from 21 s to 25 s (both of those: bands at 5 k-points) on 4 vCPUs (Intel Xeon), summing to 94 s.", "Together these used 41 vCPU-minutes."]}}